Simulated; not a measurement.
{"formula": "OsGe2", "space_group": "C2/m", "property": "plasma frequency and Fermi velocity", "method": {"name": "r²SCAN", "program": "The DFT code and BoltzTraP2 26.3.1", "known_error": "In our tests on 28 metals, its plasma frequencies missed the measured ones by 13% in the median and were mostly too high, most of all in the magnets Fe and FeSn, at 1.7 and 2.6 times the measured."}, "notes": ["BoltzTraP2 interpolated the bands from 1543 irreducible k-points. The sums over the Fermi surface are at 300 K, without spin–orbit coupling. The plasma frequency is Drude's, unscreened. All electrons are taken to have one mean free path λ, which isn't calculated. Correlations that make electrons heavier are left out."], "caution": "Some of these results are doubtful; see the notes after them.", "values": {"plasma_frequency_eV": 0.77, "rms_fermi_velocity_1e5_m_per_s": 2.0, "resistivity_times_mean_free_path_1e-16_ohm_m2": 185, "lowest_plasma_frequency_eV": 0.47, "highest_plasma_frequency_eV": 1.07, "resistivity_times_mean_free_path_along_best_axis_1e-16_ohm_m2": 106, "resistivity_times_mean_free_path_along_worst_axis_1e-16_ohm_m2": 424}, "structure": {"cell": {"a": 8.995, "b": 3.112, "c": 7.711, "beta": 119.2}, "sites": [["Os", "4i", 0.1545, 0, 0.2012], ["Ge", "4i", 0.144, 0, 0.5321], ["Ge", "4i", 0.3987, 0, 0.1085]], "relaxed_in": "r²SCAN", "starting_structure": "a calculated one from the Materials Project"}, "ground_state": {"method": "r²SCAN", "program": "dft", "energy_above_hull_meV_per_atom": 0, "magnetic_order": "none"}, "notes_on_the_results": {"notes": ["The plasma frequency is 1.07 eV at 7° from c, 0.64 along b and 0.47 at 7° from the normal to the bc plane, with a root mean square of 0.77. On their own k-mesh, these sums have 0.089 states per eV and atom at the Fermi level.", "The resistivity times λ is 106 × 10⁻¹⁶ Ω m² at 6° from c, 225 along b and 424 at 6° from the normal to the bc plane, with a harmonic mean of 185.", "In this method it has few carriers, whose number rests on a slight overlap of the bands, so these figures are only rough.", "The remaining notes are on the crystal's structure and ground state.", "The ground state's bands, in r²SCAN, touch or overlap only slightly, and that functional can close a real gap."]}, "run_times": {"this_property": ["r²SCAN single point with band energies (6 atoms, 525 k-points, bands at 224 k-points): 21 s on 4 vCPUs (AMD EPYC).", "r²SCAN single point with band energies, 4 runs (6 atoms, 525 k-points): from 8 s (bands at 320 k-points) to 18 s (bands at 1,543 k-points) on 16 vCPUs (AMD EPYC), summing to 45 s.", "BoltzTraP2, band interpolation and Boltzmann transport, 3 runs (6 atoms): from 3 s (2 bands, 224 irreducible k-points) to 13 s (3 bands, 1,543 irreducible k-points) on 4 vCPUs (AMD EPYC), summing to 20 s.", "Together these used 15 vCPU-minutes."]}}